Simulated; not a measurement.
{"formula": "LiMgTl", "space_group": "P6_3/mmc", "property": "Bader charges", "method": {"name": "r²SCAN, with Bader's analysis of the density", "program": "our DFT code", "known_error": "In our tests on over 100 crystals, our DFT code's and VASP's mean charges of an element differed by 0.01 e in the median, and by about 0.3 e at most, in perchlorates, where our DFT code's match a calculation with all the electrons."}, "notes": ["A Bader charge is not an oxidation state: in a salt it's usually smaller, and in an alloy it also counts how the atoms share the space.", "Our own script averages the atoms' charges, and gives any maximum of the density on a bond between two like atoms of a non-metal or metalloid to those atoms.", "Electrons between the atoms, as in an electride, count as an atom's unless the density has a maximum there.", "The values leave out spin–orbit coupling."], "structure": {"cell": {"a": 4.832, "c": 6.095}, "sites": [["Li", "2c", "1/3", "2/3", 0.25], ["Mg", "2a", 0, 0, 0], ["Tl", "2d", "1/3", "2/3", 0.75]], "relaxed_in": "r²SCAN", "starting_structure": "a calculated one from the Open Quantum Materials Database"}, "values": {"mean_charges_e": {"Li": 0.85, "Mg": 1.31, "Tl": -2.12}, "mean_basin_volumes_Å3": {"Li": 3.8, "Mg": 9.6, "Tl": 47.9}, "electrons_outside_the_atoms_per_formula_unit": 0.04}, "ground_state": {"method": "r²SCAN", "program": "our DFT code", "energy_above_hull_meV_per_atom": 0, "magnetic_order": "none"}, "notes_on_the_results": {"notes": ["The density has maxima away from the nuclei, whose 0.04 electrons per formula unit belong to no atom."]}, "run_times": {"this_property": ["Our DFT code, r²SCAN single point with Bader charges (6 atoms, 800 k-points): 15 s on 4 vCPUs (Intel Xeon)."]}}